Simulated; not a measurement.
{"formula": "NaMn(AsO4)(CO3)", "space_group": "P2_1", "property": "refractive index and optical absorption", "method": {"name": "r²SCAN+U by independent particles, moved to HSE06's gap, without excitons, local fields, phonons or spin–orbit coupling", "program": "dft", "known_error": "We have no test on magnets, and in our tests on 54 other crystals with direct gaps over 1.2 eV, it missed the refractive index measured below the gap by 3% on average."}, "notes": ["In a magnet one shift for all transitions is crude, and those within an ion's own shell, which colour many such crystals, are missing.", "The onsets share the error of HSE06's gap. In our tests on 44 magnetic insulators of 3d metals, HSE06 missed the measured gap, mostly an edge of absorption, by 0.7 eV on average, and was usually too wide.", "The remaining notes are on the crystal's structure and ground state.", "In our tests on oxides, the gap in r²SCAN with a U missed measured ones by 0.5 eV on average, and was about as often too wide as too narrow.", "r²SCAN+U can choose the wrong magnetic order, or give one to a crystal that really has none."], "caution": "The crystal's structure or ground state is in some doubt; see the notes after the results.", "structure": {"cell": {"a": 5.228, "b": 6.318, "c": 9.127, "beta": 88.89}, "sites": [["Na", "2a", 0.1907, 0, 0.2941], ["Mn", "2a", 0.2289, 0.2163, 0.8374], ["C", "2a", 0.3438, 0.2139, 0.5864], ["As", "2a", 0.2892, 0.722, 0.936], ["O", "2a", 0.1077, 0.2213, 0.6401], ["O", "2a", 0.1186, 0.7301, 0.093], ["O", "2a", 0.2184, 0.5172, 0.8254], ["O", "2a", 0.2201, 0.9227, 0.8227], ["O", "2a", 0.4032, 0.1989, 0.4574], ["O", "2a", 0.3952, 0.2114, 0.0231], ["O", "2a", 0.5051, 0.2217, 0.696]], "relaxed_in": "r²SCAN+U (U = 1.7 eV on Mn)", "starting_structure": "a calculated one from the Materials Project"}, "values": {"refractive_index_at_long_wavelengths": 1.82, "electronic_permittivity": 3.3, "refractive_index_at_589_nm": 1.89, "refractive_index_at_589_nm_by_polarisation": {"at 13° from a": 1.8, "along b": 1.81, "at 14° from c": 2.05}, "birefringence_at_long_wavelengths": 0.206, "birefringence_at_589_nm": 0.259, "abbe_number": 14, "onset_of_direct_absorption_at_1_per_μm_eV": 3.65, "onset_above_band_gap_eV": 0.11, "onset_of_direct_absorption_at_10_per_μm_eV": 3.71, "direct_absorption_at_589_nm_per_μm": 0, "efficiency_of_an_ideal_solar_cell_0.5_μm_thick_by_direct_absorption_percent": 0.8}, "ground_state": {"method": "r²SCAN+U", "program": "dft", "energy_above_hull_meV_per_atom": 23, "magnetic_order": "antiferromagnetic"}, "notes_on_the_results": {"notes": ["Every transition is moved up by 1.18 eV, which makes the least direct gap 3.59 eV, as in HSE06. The band gap in HSE06 is 3.54 eV, and without phonons nothing is absorbed between the two.", "The transition across r²SCAN+U's least direct gap is forbidden or nearly so: its Kane energy 2|p|²/m is under 0.01 eV. The first transition at that point whose mean Kane energy is 1 eV or more lies 2.09 eV higher.", "Some polarisation reaches 1 per μm at 3.62 eV, and at 3.75 eV all of them do, a spread of 0.12 eV. The first polarisation lies at 30° from c and the last at 16° from b, 85° apart.", "Up to 11 eV, the mean ε₂, smoothed by 0.1 eV, has peaks of 2.9 at 3.9 eV, 3.2 at 5.8 eV, 2.8 at 9.3 eV and 2.0 at 10.6 eV.", "The remaining notes are on the crystal's structure and ground state.", "The crystal's relaxation moved far from the starting structure.", "In rougher runs, whose k-points may differ, another magnetic order lies only 1.8 meV per Mn above the one that is given, and has a gap in r²SCAN+U that is about 0.4 eV narrower."]}, "run_times": {"this_property": ["HSE06 single point with band energies (44 atoms, 12 k-points, bands at 6 k-points, spin-polarised): 2.2 min on 32 vCPUs (Intel Xeon).", "r²SCAN+U single point with independent-particle optics (44 atoms, 60 k-points, 30-point k-mesh for the optics, 320 bands, k·p interpolation between the k-points, spin-polarised): 5.2 min on 16 vCPUs (Intel Xeon).", "r²SCAN+U single point with independent-particle optics (44 atoms, 60 k-points, 1 k-point for the optics, 82 empty bands, spin-polarised): 2.6 min on 16 vCPUs (Intel Xeon).", "Together these used 3.2 vCPU-hours."]}}